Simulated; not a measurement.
{"formula": "BAs", "space_group": "F-43m", "property": "a dopant's or impurity's charge states, levels and formation energy", "of": {"defect": "interstitial Na"}, "series": ["Guests between the atoms in BAs (F-43m)", "Na between the atoms in different crystals"], "results": {"r²SCAN": {"method": {"name": "r²SCAN supercell at one k-point, searched from several starting structures in PBEsol, corrected for its size, and set against HSE06's band edges, with the energies of the states that are stable or nearly so from a larger supercell of 128 atoms at four k-points", "program": "VASP 6.6.1 for the supercells and the alignment of the band edges, and our DFT code for the host's permittivities, gap in HSE06 and competing phases, with our own scripts for the search, the relaxations and the size correction", "known_error": "As it's run here, against 10 measured levels of interstitials (all in Si or Ge), this method was 0.08 eV off on average, or 7% of the gap (18% at worst), where guessing mid-gap is 27% off. Any that it didn't find in the gap (2) count as at its edge. That passed our mark. The tests of the method as it's run here weren't blind: the calculation, and our rules for which values count, were refined after results on those cases had been seen, though nothing was fitted to them. Formation energies were checked only for 8 interstitial 3d metals in Si, and were 0.43 eV (16%) from measured ones on average, and mostly too low.", "formation_energies": "They are VASP's, all raised by 0.01 eV, which is our DFT code's difference from it on single points at a charge of +1, each with its own elements. That is because VASP's PAW files here are lighter."}, "values": {"host_band_gap_in_HSE06_eV": 1.83, "stable_charges": [1, 0], "transition_levels": [{"charges": "+1/0", "rests_on": "a hydrogen-like model with r²SCAN's band mass", "above_valence_band_eV": 1.78, "below_conduction_band_eV": 0.05, "kind": "shallow donor"}], "formation_energy_with_fermi_level_at_valence_band_top_eV": {"+1": 4.42, "0": 6.2}, "formation_energy_with_fermi_level_in_mid_gap_eV": 5.34, "growth_for_these_energies": {"favours_the_defect": "most", "chemical_potentials_from_elements_at_0_K_eV": {"Na": -1.34}, "in_equilibrium_with": ["the phases into which the crystal would decompose, in its place", "elemental As", "solid NaAs₇ (structure by analogy)"]}}, "bader_charges": {"method": "Bader's partition of r²SCAN's density in our DFT code, on VASP's structures and spins, in units of e. They are usually much smaller than formal charges.", "by_the_cell's_charge": {"+1": {"guest": 0.76, "nearest_neighbours": [{"element": "B", "count": 4, "mean_charge": 0.07, "in_the_perfect_crystal": 0.21}, {"element": "As", "count": 6, "mean_charge": -0.26, "in_the_perfect_crystal": -0.21}]}}}, "second_code": {"method": "Our DFT code repeated the stable states in r²SCAN as single points on VASP's structures and spins, with its own PAW files and its own energies of the elements. It then searched each for a lower electronic state, with the spin free and the atoms held. The structures, the band edges, any change in a larger supercell and any hydrogen-like estimate are taken from the first calculation, so those aren't checked.", "formation_energy_from_the_elements_in_mid_gap": {"VASP_eV": 3.99, "dft_eV": 4.0, "difference_as_percent": 0.2}, "search_by_charge": {"+1": "It found no state more than 0.05 eV lower."}}}, "HSE06": {"method": {"name": "HSE06 supercell at one k-point, with the atoms relaxed from where r²SCAN left them after a search in PBEsol, and corrected for its size, with r²SCAN's changes of energy in a larger supercell of 128 atoms at four k-points", "program": "Our DFT code, after the semilocal runs in VASP 6.6.1, with our own scripts for the search, the relaxations and the size correction", "known_error": "As it's run here, against 9 measured levels of interstitials (all in Si or Ge), this method was 0.13 eV off on average, or 12% of the gap (28% at worst), where guessing mid-gap is 26% off. Any that it didn't find in the gap (2) count as at its edge. That missed our pass mark, since it lacked over a fifth of the levels. It gave no value for 1 more. The tests of the method as it's run here weren't blind: the calculation, and our rules for which values count, were refined after results on those cases had been seen, though nothing was fitted to them."}, "values": {"host_band_gap_eV": 1.83, "stable_charges": [1, 0], "transition_levels": [{"charges": "+1/0", "rests_on": "a hydrogen-like model with r²SCAN's band mass", "above_valence_band_eV": 1.78, "below_conduction_band_eV": 0.05, "kind": "shallow donor"}]}}, "DD-RSH-CAM": {"method": {"name": "DD-RSH-CAM supercell at one k-point, with the atoms relaxed from where r²SCAN left them after a search in PBEsol, and corrected for its size, with r²SCAN's changes of energy in a larger supercell of 128 atoms at four k-points", "program": "Our DFT code, after the semilocal runs in VASP 6.6.1, with our own scripts for the search, the relaxations and the size correction", "known_error": "As it's run here, against 9 measured levels of interstitials (all in Si or Ge), this method was 0.23 eV off on average, or 20% of the gap (54% at worst), and mostly too high, where guessing mid-gap is 26% off. Any that it didn't find in the gap (2) count as at its edge. That missed our pass mark, since it lacked over a fifth of the levels. It gave no value for 1 more. The tests of the method as it's run here weren't blind: the calculation, and our rules for which values count, were refined after results on those cases had been seen, though nothing was fitted to them."}, "values": {"host_band_gap_eV": 1.79, "stable_charges": [1, 0], "transition_levels": [{"charges": "+1/0", "rests_on": "a hydrogen-like model with r²SCAN's band mass", "above_valence_band_eV": 1.75, "below_conduction_band_eV": 0.05, "kind": "shallow donor"}]}}}, "agreement": "The functionals r²SCAN, HSE06 and DD-RSH-CAM agree that this defect can turn positive (a donor level), and that it is stable at a charge of +1 and 0. A level counts here however deep it is, and needn't dope the crystal. The one level that can be compared is (+1/0): r²SCAN, HSE06 and DD-RSH-CAM make it shallow by the same hydrogen-like model, and differ by 1% of the gap. These results aren't independent: the hybrids start from r²SCAN's structures and spins, or from each other's, and try no other charge, and r²SCAN takes HSE06's band edges.", "formation_energy_from_the_elements_in_mid_gap": {"about": "The guest comes from its element at 0 K, and any atom that it replaces returns to its own, so no compound limits their chemical potentials. The Fermi level is in the middle of HSE06's gap, and each method has its own lowest charge there. The elements have r²SCAN's structures and magnetic orders in each method, but for weak moments and moves worth under 0.05 eV, and any change that r²SCAN found in a larger supercell is added in each. Unless it's noted otherwise, the r²SCAN and rev-vdW-DF2 values are VASP's, shifted by our DFT code's difference from it on single points in r²SCAN. The HSE06 value comes from the same code and supercells as its levels, with no dispersion forces. The rev-vdW-DF2 value comes from single points in VASP on r²SCAN's structures and spins, at each charge within 0.5 eV of the lowest in r²SCAN. HSE06's and rev-vdW-DF2's formation energies haven't been checked against measurements.", "r²SCAN": {"program": "VASP, shifted towards our DFT code", "charge": 1, "energy_eV": 4.0}, "HSE06": {"program": "our DFT code", "charge": 1, "energy_eV": 4.16, "by_charge_with_fermi_level_at_valence_band_top_eV": {"+1": 3.25}}, "rev-vdW-DF2": {"program": "VASP, shifted towards our DFT code", "charge": 1, "energy_eV": 4.14}, "agreement": {"on_the_sign": "they agree", "spread_eV": 0.16, "spread_as_percent_of_the_mean_size": 4}}, "explaining_quantities": {"about": "These are for the first supercell, and the charges that came out stable, except those whose energy is only an estimate. Each functional relaxes from the last one's structure, and stops once it's predicted to gain under 8 meV more (16 in r²SCAN, after its first step), so distances may be a few hundredths of an Å off its own minimum, or still the last one's. One k-point can split bonds that should be equal, by as much as 6% for a soft centre in a narrow gap, and so a splitting of that size doesn't show a real distortion. A guest's move off its site may be false too. Orbitals are Kohn–Sham ones at the supercell's one k-point, which misses the band edges, and count from that functional's own valence-band top with no correction for the cell's charge, so they aren't transition levels. The nearest atoms needn't all be bonded.", "host_band_edges_on_r²SCAN's_structure_with_the_mean_potentials_aligned": {"r²SCAN": {"valence_band_top_eV": 0.0, "conduction_band_bottom_eV": 1.37}, "HSE06": {"valence_band_top_eV": -0.3, "conduction_band_bottom_eV": 1.52}}, "host_static_permittivity_in_r²SCAN_principal_values": [9.4, 9.4, 9.4], "r²SCAN": {"moments_and_shares": "within VASP's atomic spheres", "by_charge": {"+1": {"no_atom_moved_in_this_functional": true, "nearest_atoms_Å": {"B": [2.18, 2.18, 2.18, 2.18], "As": [2.49, 2.49, 2.49, 2.49, 2.49, 2.5]}, "largest_move_of_a_host_atom_Å": 0.12, "the_cell's_moment_μB": 0, "highest_filled_orbital": {"eV": -0.39, "percent_on_the_guest": 0}, "lowest_empty_orbital": {"eV": 1.84, "percent_on_the_guest": 1}}}}, "HSE06": {"moments_and_shares": "Hirshfeld's and Voronoi's, in our DFT code", "by_charge": {"+1": {"no_atom_moved_in_this_functional": true, "nearest_atoms_Å": {"B": [2.18, 2.18, 2.18, 2.18], "As": [2.49, 2.49, 2.49, 2.49, 2.49, 2.5]}, "largest_move_of_a_host_atom_Å": 0.12, "the_cell's_moment_μB": 0, "highest_filled_orbital": {"eV": -0.46, "percent_on_the_guest": 0}, "lowest_empty_orbital": {"eV": 2.33, "percent_on_the_guest": 1}}}}, "DD-RSH-CAM": {"moments_and_shares": "Hirshfeld's and Voronoi's, in our DFT code", "by_charge": {"+1": {"no_atom_moved_in_this_functional": true, "nearest_atoms_Å": {"B": [2.18, 2.18, 2.18, 2.18], "As": [2.49, 2.49, 2.49, 2.49, 2.49, 2.5]}, "largest_move_of_a_host_atom_Å": 0.12, "the_cell's_moment_μB": 0, "highest_filled_orbital": {"eV": -0.45, "percent_on_the_guest": 0}, "lowest_empty_orbital": {"eV": 2.28, "percent_on_the_guest": 1}}}}}, "structure": {"host": {"relaxed_in": "r²SCAN", "relaxed_by": "our DFT code", "cell": {"a": 4.784}, "sites": [["B", "4a", 0, 0, 0], ["As", "4c", 0.25, 0.25, 0.25]], "starting_structure": "a measured one from the Crystallography Open Database"}, "defect_in_r²SCAN": {"supercell_vectors_Å": [[-7.177, 0.0, 7.177], [0.0, 7.177, 7.177], [-7.177, 7.177, 0.0]], "the_16_nearest_atoms_from_the_guest_by_charge_Å": {"+1": [["B", -1.25, -1.25, 1.27], ["B", 1.26, -1.26, -1.25], ["B", 1.26, 1.25, 1.27], ["B", -1.26, 1.27, -1.25], ["As", 0.0, 0.0, -2.49], ["As", -2.49, 0.01, 0.01], ["As", 0.01, -2.49, 0.01], ["As", 2.49, -0.01, 0.01], ["As", -0.01, 2.49, 0.01], ["As", 0.0, 0.0, 2.5], ["B", -1.21, -1.21, -3.6], ["B", 1.21, 1.21, -3.6], ["B", -3.61, -1.2, -1.19], ["B", -1.2, -3.61, -1.19], ["B", 3.61, 1.21, -1.19], ["B", 1.21, 3.61, -1.19]]}}}, "notes": {"on all the methods": ["Charges from +1 to −1 were calculated, in a supercell of 54 atoms whose images lie 10.1 Å apart. There, at one mean-value k-point, away from Γ, VASP relaxed 20 defect structures with PBEsol, and then, with r²SCAN, the best at each charge that the defect held. A relaxation stops, often at its first step in the second functional, once it is predicted to gain under 4 meV more in the first or 8 meV in the second (16 after its first step), and that gain is counted. One that runs out of steps may have up to 50 meV left. The size correction (after Kumagai and Oba) uses a static permittivity of 9.4. Of the structures in PBEsol, 12 began from random places, at a charge of +1. Where PBEsol left other forms near the best there, the lowest few were relaxed in r²SCAN too. That stage found no clearly lower state that is counted.", "At a charge of +1, it has 4 B at 2.18 Å and 6 As at 2.49 Å.", "Only its likeliest places and some random ones were calculated, so a lower one may have been missed.", "A guest that takes a host atom's site, and leaves that atom between the others, can count as this defect too, but the search often misses such forms. The values aren't compared with those of the two as separate defects, which may cost less.", "Only the nearest neighbours are listed, so longer bonds may be left out.", "Every value leaves out spin–orbit coupling, which in r²SCAN narrows the host's gap by 0.07 eV (5%).", "The host was relaxed with its symmetry kept. On a coarser k-mesh that both codes took, VASP's gap with the supercell's PAW files differs from our DFT code's in HSE06 by +0.004 eV (+0.2%), and in DD-RSH-CAM by +0.047 eV (+2.6%). The conduction-band bottom is set by our DFT code's gap, so depths below it from VASP's cells would change by as much against VASP's own.", "DD-RSH-CAM's share of exact exchange comes from the electronic permittivity in r²SCAN, and wasn't made self-consistent. Fitted to the screening in the random-phase approximation on r²SCAN's bands, its inverse range is 1.37 Å⁻¹.", "The search can still miss a lower structure. In 91 settled defects of a random sample, twelve further random starting structures at each charge that they held lowered the least energy at some Fermi level by over 0.1 eV in 11, in r²SCAN's first supercell. The median of those falls was 0.4 eV (17% of the gap), and the largest 1.9 eV. Counting unstable charges too, 27 of 424 states fell by over 0.1 eV. This record's values include no such further random structures.", "To scale any error here, 0.1 eV is 5.5% of this crystal's gap in HSE06. The tests and other runs of ours that the methods' notes cite mostly used earlier builds of the programs."], "on r²SCAN": ["Aligned by the mean electrostatic potential, HSE06's valence-band top lies 0.30 eV below r²SCAN's, and its conduction-band bottom 0.15 eV above r²SCAN's, whose gap is 1.37 eV with the supercell's settings. Unless it is said below, a deep level stays put while those edges move, so its depth changes by that edge's shift.", "With r²SCAN, VASP also relaxed the states that are stable or nearly so in a larger supercell, of 128 atoms whose images lie 13.5 Å apart, and corrected them likewise. That changed their energies by −0.08 eV at +1. In that cell they and the perfect crystal were last relaxed with four k-points in place of one, which by itself changed their energies by up to 0.01 eV. The results include those changes, while the structures are the first cell's. Any other charge takes the change of the nearest one that was repeated. Counting from the valence-band top, the first cell alone gave (+1/0) shallow, about 0.046 eV from the conduction-band bottom by a hydrogen-like model.", "The level (+1/0) is shallow: no deeper state of its electron was found by a search that began in PBEsol, and a hydrogen-like model with a calculated band mass of 0.29 free-electron masses binds it by roughly 0.046 eV.", "These energies put the crystal 23 meV per atom above its competing phases of other formulas, which is within the functional's error, so it is taken as level with them, which narrows the chemical potentials' range or fixes them. From its element at 0 K, whatever else that would form, it costs 1.34 eV less.", "The chemical potentials rest on energies at 0 K in r²SCAN, by our DFT code, of the elements, the host and any competing phases, each relaxed within its symmetry and searched for lower magnetic states in small cells. Those phases were picked from lists of known and predicted crystals by earlier calculations and learned potentials' estimates, so one may have been missed. Unmeasured cells that seem to be only the host with a little of the guest weren't counted.", "The potentials depend on a compound of which our lists have no measured structure. If it isn't really so stable, the defect would usually cost less."], "on HSE06": ["Our DFT code then relaxed the perfect cell and two of the defect's structures in HSE06, on the same lattice. The perfect cell's atoms hardly moved. The valence-band top is the perfect cell's highest level, moved by HSE06's step from its k-point to the true top, and the gap of 1.8 eV is HSE06's by our DFT code.", "At each structure's end our DFT code searched for a lower electronic state, with the net spin free. The atoms were held in that search, so it can miss a state that is lower only once they have moved. For the states that count it found none more than 0.03 eV lower.", "With r²SCAN, VASP also relaxed the states that are stable or nearly so in a larger supercell, of 128 atoms whose images lie 13.5 Å apart, and corrected them likewise. That changed their energies by −0.08 eV at +1. In that cell they and the perfect crystal were last relaxed with four k-points in place of one, which by itself changed their energies by up to 0.01 eV. HSE06 wasn't run in that cell, and its energies at those charges are given the same changes. Any other charge takes the change of the nearest one that was repeated.", "As the Fermi level rises through the gap, the defect's charge goes from +1 to 0. (+1/0) is shallow: no deeper state of its electron was found, and a hydrogen-like model with a calculated band mass of 0.29 free-electron masses binds it by roughly 0.046 eV. No negative state was found to be stable in the gap.", "Counting from the valence-band top, the study from r²SCAN's energies, in the same gap, has (+1/0) shallow, about 0.046 eV from the conduction-band bottom by a hydrogen-like model.", "In HSE06 some of the charge is in a band at a charge of 0, so that state is left out.", "The defect's own relaxation in HSE06 gained 0.00 eV at +1.", "These further numbers aren't settled. A state at a charge of 0 isn't counted, since some of the charge is in a band. If it is counted, then by HSE06's own states, at +1 and 0, (+1/0) lies 0.14 eV inside the conduction band. The energy of so spread an electron depends on the cell. At its one k-point, the perfect crystal's lowest empty level lies 0.59 eV above the conduction-band bottom, and the electron gains up to 0.18 eV by exchange with itself.", "A shallow level's depth isn't the hybrid's own, since the model takes the mass and permittivity that the study in r²SCAN used."], "on DD-RSH-CAM": ["Our DFT code then relaxed the perfect cell and two of the defect's structures in DD-RSH-CAM, on the same lattice. The perfect cell's atoms hardly moved. The valence-band top is the perfect cell's highest level, moved by DD-RSH-CAM's step from its k-point to the true top, and the gap of 1.8 eV is DD-RSH-CAM's by our DFT code. DD-RSH-CAM's share of exact exchange falls from 100% at short range to 11% at long range, which is the inverse of the crystal's electronic permittivity, and is half way between at 0.3 Å.", "At each structure's end our DFT code searched for a lower electronic state, with the net spin free. The atoms were held in that search, so it can miss a state that is lower only once they have moved. For the states that count it found none more than 0.03 eV lower.", "With r²SCAN, VASP also relaxed the states that are stable or nearly so in a larger supercell, of 128 atoms whose images lie 13.5 Å apart, and corrected them likewise. That changed their energies by −0.08 eV at +1. In that cell they and the perfect crystal were last relaxed with four k-points in place of one, which by itself changed their energies by up to 0.01 eV. DD-RSH-CAM wasn't run in that cell, and its energies at those charges are given the same changes. Any other charge takes the change of the nearest one that was repeated.", "As the Fermi level rises through the gap, the defect's charge goes from +1 to 0. (+1/0) is shallow: no deeper state of its electron was found, and a hydrogen-like model with a calculated band mass of 0.29 free-electron masses binds it by roughly 0.046 eV. No negative state was found to be stable in the gap.", "Counting from the valence-band top, the study from r²SCAN's energies, in HSE06's gap of 1.8 eV, has (+1/0) shallow, about 0.046 eV from the conduction-band bottom by a hydrogen-like model.", "In DD-RSH-CAM some of the charge is in a band at a charge of 0, so that state is left out.", "The defect's own relaxation in DD-RSH-CAM gained 0.00 eV at +1.", "These further numbers aren't settled. A state at a charge of 0 isn't counted, since some of the charge is in a band. If it is counted, then by DD-RSH-CAM's own states, at +1 and 0, (+1/0) lies 0.06 eV inside the conduction band. The energy of so spread an electron depends on the cell. At its one k-point, the perfect crystal's lowest empty level lies 0.58 eV above the conduction-band bottom, and the electron gains up to 0.22 eV by exchange with itself.", "A shallow level's depth isn't the hybrid's own, since the model takes the mass and permittivity that the study in r²SCAN used."]}, "run_times": ["HSE06 single point, with a search for lower states, in our DFT code (54 atoms): 251 s on 8 vCPUs (Intel Xeon).", "HSE06 relaxation, with a search for lower states, in our DFT code, 3 runs (54 to 55 atoms): 86 to 210 s each on 8 vCPUs (Intel Xeon).", "HSE06 band edges of the host in our DFT code (2 atoms): 4 s on 16 vCPUs (AMD EPYC).", "DD-RSH-CAM single point, with a search for lower states, in our DFT code (54 atoms): 278 s on 8 vCPUs (Intel Xeon).", "DD-RSH-CAM relaxation, with a search for lower states, in our DFT code, 3 runs (54 to 55 atoms): 118 to 231 s each on 8 vCPUs (Intel Xeon).", "DD-RSH-CAM band edges of the host in our DFT code (2 atoms): 4 s on 16 vCPUs (AMD EPYC).", "HSE06 single point of a reference in our DFT code (1 atoms): 14 s on 8 vCPUs (AMD EPYC).", "r²SCAN single point, with a search for lower states, in our DFT code, 2 runs (54 to 55 atoms): 30 to 41 s each on 8 vCPUs (AMD EPYC, Intel Xeon).", "r²SCAN single point of a reference in our DFT code (1 atoms): 5 s on 8 vCPUs (Intel Xeon)."]}